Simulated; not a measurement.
{"formula": "ZnSnAsP", "space_group": "I2_12_12_1", "property": "point defect", "of": {"defect": "O on As's site"}, "method": {"name": "HSE06 supercell at one k-point, with the atoms held where r²SCAN left them after a search in PBEsol, and corrected for its size", "program": "VASP 6.6.1, with our DFT code for the band gap and the permittivities, and pydefect 0.10.1 for the correction", "known_error": "Twenty donors' levels were 0.13 eV from measured ones on average, but the eight deeper than 0.1 eV were 0.3 off and the worst 1.2."}, "notes": ["Charges from +1 to −3 were calculated, in a supercell of 48 atoms whose images lie 10.8 Å apart. There, at one mean-value k-point, away from Γ, VASP relaxed 20 defect structures with PBEsol, and then, with r²SCAN, the best at each charge that the defect held. A relaxation stops, often at its first step in the second functional, once it is predicted to gain under 4 meV more in the first or 8 meV in the second, and that gain is counted. One that runs out of steps may have up to 50 meV left. The size correction (after Kumagai and Oba) uses a static permittivity of 14.1 to 14.3 by axis.", "Only the nearest neighbours are listed, so longer bonds may be left out."], "values": {"host_band_gap_eV": 1.14, "stable_charges": [1, -1], "transition_levels": [{"charges": "+1/-1", "above_valence_band_eV": 0.72, "below_conduction_band_eV": 0.42}]}, "structure": {"cell": {"a": 5.737, "b": 5.766, "c": 11.557}, "sites": [["Zn", "4c", 0, 0.25, 0.1164], ["Sn", "4c", 0, 0.25, 0.6236], ["As", "4a", 0.779, 0, 0.25], ["P", "4b", 0.25, 0.0169, 0]], "relaxed_in": "r²SCAN", "starting_structure": "a calculated one, made by putting other elements into a structure from the Materials Project or the Crystallography Open Database and relaxing it with the learned potential PET-OMat"}, "ground_state": {"method": "r²SCAN", "program": "our DFT code", "energy_above_hull_meV_per_atom": 5, "magnetic_order": "none"}, "notes_on_the_results": {"notes": ["VASP then ran HSE06 on four of the defect's structures and on the perfect cell, with the atoms held. Those are the states that were stable in r²SCAN or might become so, and the hybrid hasn't tested any other charge. The valence-band top is the perfect cell's highest level, moved by r²SCAN's step from its k-point to the true top, and the gap of 1.1 eV is HSE06's by our DFT code. These values leave out spin–orbit coupling, which narrows the ground state's gap by 0.06 eV.", "As the Fermi level rises through the gap, the defect's charge goes from +1 to −1. (+1/−1) lies 0.72 eV above the valence-band top and 0.42 eV below the conduction-band bottom. It takes more than one electron at once (negative U), and there the charge 0 lies 0.16 eV higher.", "Counting from the valence-band top, the study from r²SCAN's energies, in the same gap, has (+1/−1) at 0.65 eV.", "At a charge of +1, it has 2 Sn at 2.13 Å and 1 Zn at 2.14 Å, where As had 2 Zn at 2.46 Å and 2 Sn at 2.60 Å (of which 1 Zn is now 3.39 Å away), and lies 0.6 Å off the site. At a charge of −1, it has 2 Zn at 2.02 to 2.08 Å and 1 Sn at 2.04 Å, where As had 2 Zn at 2.46 Å and 2 Sn at 2.60 Å (of which 1 Sn is now 2.99 Å away), and lies 0.8 Å off the site.", "The remaining notes are on the crystal's structure and ground state.", "At its size, the gap in r²SCAN is typically 20 to 40% too narrow, by our tests, and can be under half the real one."]}, "run_times": {"this_property": ["Our DFT code, r²SCAN single point (8 atoms, 48 k-points): 7 s on 4 vCPUs (AMD EPYC).", "Our DFT code, HSE06 single point with band energies (8 atoms, 75 k-points, bands at 1 k-point): 56 s on 16 vCPUs (AMD EPYC).", "Our DFT code, r²SCAN single point with band energies (8 atoms, 5×5×5 k-mesh, bands at 4 k-points): 12 s on 4 vCPUs (AMD EPYC).", "Our DFT code, r²SCAN DFPT Γ-point phonons, permittivity and Born charges with their ground state (8 atoms, 200 k-points, further k-points of its own for the field's response): 6.9 min on 16 vCPUs (AMD EPYC).", "pydefect, finite-size charge corrections, 23 runs: 2 to 7 s each on 4 vCPUs, summing to 63 s.", "Its runs, timed or not, include those on the perfect crystal, and the semilocal search for the defect's structures."]}}